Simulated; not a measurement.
{"formula": "NbCrFe", "space_group": "Amm2", "property": "electric field gradients and quadrupole couplings", "method": {"name": "r²SCAN", "program": "dft", "known_error": "In our tests on 74 crystals, none a known magnet or with a U, 83 quadrupole couplings lay typically 10% from the measured ones, but small ones can be far off, and in four salts with nearly degenerate d orbitals Fe's Mössbauer splittings were mostly 1.6 to 3 times too large."}, "notes": ["The gradients are for atoms at rest. Vzz is the tensor's principal value of largest size. A coupling is the size of eQVzz/h, for the isotope's tabulated quadrupole moment Q (Stone, IAEA, INDC(NDS)-0833, 2021). A site's number counts its element's sites in the structure's order.", "The gradients are those of the magnetic state, whose order, uneven filling of the orbitals or slight distortion can give a site a gradient or an asymmetry that the structure's symmetry forbids. Where it makes a site's atoms differ, the largest is given. An NQR line leaves out the hyperfine field of that order, which would split it.", "The remaining notes are on the crystal's structure and ground state.", "r²SCAN puts the magnetic metals Cr, Fe and Co too low in energy beside many of their compounds, so one that has been made can seem unstable, most of all where that element is among its competing phases.", "r²SCAN can give a metal moments that are too large, or that the real one lacks, and can choose the wrong order."], "caution": "Some of these results are doubtful; see the notes after them.", "structure": {"cell": {"a": 7.969, "b": 4.824, "c": 8.558}, "sites": [["Nb", "4c", 0.1879, 0, 0], ["Nb", "4c", 0.3078, 0, 0.3323], ["Cr", "4c", 0.2517, 0, 0.6664], ["Cr", "4d", 0, 0.2485, 0.2474], ["Fe", "2a", 0, 0, 0.4949], ["Fe", "2b", 0.5, 0, 0.8357], ["Fe", "4e", 0.5, 0.2468, 0.0815]], "relaxed_in": "r²SCAN", "starting_structure": "a calculated one from the Materials Project"}, "values": {"sites": {"Nb1": {"Vzz_1e21_V_per_m2": -1.24, "asymmetry": 0.91, "Vzz_axis": "towards a neighbouring Cr", "isotope": "93Nb", "quadrupole_coupling_size_MHz": 9.62, "highest_NQR_line_MHz": 1.49}, "Nb2": {"Vzz_1e21_V_per_m2": -1.21, "asymmetry": 0.13, "Vzz_axis": "towards a neighbouring Nb", "isotope": "93Nb", "quadrupole_coupling_size_MHz": 9.35, "highest_NQR_line_MHz": 1.56}, "Cr1": {"Vzz_1e21_V_per_m2": -2.7, "asymmetry": 0.25, "isotope": "53Cr", "quadrupole_coupling_size_MHz": 9.81, "highest_NQR_line_MHz": 4.95}, "Cr2": {"Vzz_1e21_V_per_m2": -1.78, "asymmetry": 0.79, "isotope": "53Cr", "quadrupole_coupling_size_MHz": 6.44, "highest_NQR_line_MHz": 3.53}, "Fe1": {"Vzz_1e21_V_per_m2": -2.7, "asymmetry": 0.42}, "Fe2": {"Vzz_1e21_V_per_m2": -2.89, "asymmetry": 0.37}, "Fe3": {"Vzz_1e21_V_per_m2": -2.41, "asymmetry": 0.05}}}, "ground_state": {"method": "r²SCAN", "program": "dft", "energy_above_hull_meV_per_atom": 101, "magnetic_order": "ferrimagnetic"}, "notes_on_the_results": {"notes": ["By Löwdin's projections, Nb1's d orbitals hold 4.33 electrons, and dxy + dx²−y² − (dxz + dyz)/2 − dz² is 0.00, with z along the axis of Vzz; Nb2's d orbitals hold 4.38 electrons, and dxy + dx²−y² − (dxz + dyz)/2 − dz² is −0.02, with z along the axis of Vzz. These counts move charge from anions to cations, so they compare only between sites with like neighbours, and to about 0.03 electron. A positive imbalance makes Vzz more positive, but uneven p orbitals, which aren't counted, often outweigh it.", "At Cr1, Cr2, Fe1, Fe2 and Fe3, a coarser mesh of k-points may change the gradient by up to a quarter, or by 0.04 × 10²¹ V/m² where it is small.", "Where the asymmetry is near 1, Vzz's sign and axis say little."]}, "run_times": {"this_property": ["r²SCAN single point with electric field gradients, 2 runs (12 atoms, spin-polarised): 94 s (600 k-points) and 3.1 min (1,200 k-points) on 16 vCPUs (AMD EPYC).", "r²SCAN single point (12 atoms, 600 k-points, spin-polarised): 2.0 min on 16 vCPUs (AMD EPYC).", "Together these used 1.8 vCPU-hours."]}}